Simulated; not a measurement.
{"formula": "LuAuSi", "space_group": "P-6m2", "property": "surface energy and work function", "of": {"face": "(0 0 0 1)", "terminations": ["Lu, with Au at 1.57 Å beneath it as cut", "Au, with Si at 0.50 Å beneath it as cut"]}, "method": {"name": "r²SCAN on a slab", "program": "dft", "known_error": "In our r²SCAN tests, work functions were 0.2 eV too low on average and up to 0.7 (37 faces of 16 crystals), and five elements' mean surface energies within 21% of measurement; compounds' are untested."}, "notes": ["The surface stress is rough: in our test on one face of a metal, it went from 0.8 to 1.9 N/m with the mesh and the thickness.", "The cut breaks 18.9 Lu–Au (2.93 Å), 18.9 Lu–Si (3.22 Å), 6.3 Au–Au (3.13 Å) and 6.3 Lu–Lu (3.59 Å) bonds per nm², for the two new faces together.", "The slab's two sides differ, so its energy and stress are their means, and any pair of numbers is in the order of the terminations.", "The slab is bare and stoichiometric. A learned potential (PET-OMat) chose its cut and starting positions, from which r²SCAN relaxed it, with its middle held. A reconstruction may have been missed, and no other thickness was tried.", "The values leave out spin–orbit coupling."], "structure": {"cell": {"a": 4.282, "c": 7.175}, "sites": [["Lu", "1a", 0, 0, 0], ["Lu", "1b", 0, 0, 0.5], ["Au", "2h", "1/3", "2/3", 0.2181], ["Si", "2i", "2/3", "1/3", 0.2882]], "relaxed_in": "r²SCAN", "starting_structure": "a measured one from the Crystallography Open Database", "slab": {"atoms": 12, "thickness_A": 14.4, "surface_cell": {"a": 4.28, "b": 4.28, "gamma": 120.0}}}, "values": {"mean_surface_energy_J_per_m2": 1.42, "work_function_eV": [3.24, 4.44], "mean_tensile_surface_stress_averaged_over_directions_N_per_m": -0.4, "outer_atoms_move_out_from_slab_middle_A": [{"Lu": -0.08}, {"Au": -0.44}]}, "ground_state": {"method": "r²SCAN", "program": "dft", "energy_above_hull_meV_per_atom": 0, "magnetic_order": "none"}, "notes_on_the_results": {"notes": ["Another cut of this face gives 1.54 J/m²."]}, "run_times": {"this_property": ["The learned potential PET-OMat, first guess at the structure, which DFT may not use (6 atoms): 7 s on 4 vCPUs (AMD EPYC).", "The learned potential PET-OMat, screening and relaxations of candidate slabs, 3 runs (at most 112 atoms): from 33 s (1 face) to 3.7 min (12 faces) on 16 vCPUs (AMD EPYC), summing to 5.2 min.", "r²SCAN relaxation in a fixed cell, 5 runs (cell with vacuum): from 17 s (12 atoms, 81 k-points, 5 steps) to 81 s (24 atoms, 54 k-points, 7 steps) on 16 vCPUs, summing to 4.8 min.", "r²SCAN single point, 5 runs: from 42 s (12 atoms, 1,040 k-points) to 77 s (30 atoms, 78 k-points, cell with vacuum) on 16 vCPUs (AMD EPYC), summing to 5.1 min.", "r²SCAN single point, 4 runs: from 22 s (6 atoms, 1,690 k-points) to 83 s (6 atoms, 1,872 k-points) on 4 vCPUs (AMD EPYC), summing to 3.7 min.", "Together these used 4.3 vCPU-hours.", "These runs were for 5 cuts of its faces together."]}}